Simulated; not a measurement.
{"formula": "CoP2O7", "space_group": "P2_1", "property": "band gap and magnetic moments under pressure", "method": {"name": "r²SCAN+U (U = 2.3 eV on Co), from cells of slightly less and more volume with the shape and atoms relaxed, at 0 K", "program": "dft", "known_error": "In our tests of r²SCAN on nine mostly stiff crystals without moments, the gap's dE/d ln V was on average 1.0 eV from the measured one and its dE/dP 7 meV per GPa, though a soft crystal's error per GPa can be many times that, and those tests say nothing of a magnet's slopes."}, "notes": ["The remaining notes are on the crystal's structure and ground state.", "In our tests on oxides, the gap in r²SCAN with a U missed measured ones by 0.5 eV on average, and was about as often too wide as too narrow.", "r²SCAN+U can choose the wrong magnetic order, or give one to a crystal that really has none."], "caution": "Some of these results are doubtful; see the notes after them.", "structure": {"cell": {"a": 4.627, "b": 7.653, "c": 6.765, "beta": 106.16}, "sites": [["Co", "2a", 0.222, 0, 0.2274], ["P", "2a", 0.2237, 0.7332, 0.6017], ["P", "2a", 0.389, 0.3194, 1.0058], ["O", "2a", -0.0541, 0.6902, 0.6729], ["O", "2a", 0.1464, 0.458, 0.9602], ["O", "2a", 0.1145, 0.8352, 0.4049], ["O", "2a", 0.2838, 0.1322, 0.0094], ["O", "2a", 0.4202, 0.8669, 0.7663], ["O", "2a", 0.4148, 0.5707, 0.5906], ["O", "2a", 0.405, 0.8163, 0.1375]], "relaxed_in": "r²SCAN+U (U = 2.3 eV on Co)", "starting_structure": "a calculated one from the Alexandria database"}, "values": {"gap_slope_with_pressure_meV_per_GPa": null, "gap_slope_with_log_volume_eV": null, "least_direct_gap_slope_with_log_volume_eV": -0.91, "log_moment_slope_with_log_volume": 1.48, "hydrostatic_bulk_modulus_GPa": 76.0}, "ground_state": {"method": "r²SCAN+U", "program": "dft", "energy_above_hull_meV_per_atom": 127, "band_gap_eV": 1.32, "magnetic_order": "antiferromagnetic", "kind_of_order_is_decided_in_this_method": false}, "notes_on_the_results": {"notes": ["With 2% less and more volume (steps of 0.02 in ln V), and the shape and atoms relaxed, in the same magnetic order, the pressure changes by +1.58 and −1.46 GPa, which is a bulk modulus of 76.0 GPa. Each 1% of volume changes a by 0.25%, b by 0.45% and c by 0.17%, and the angles too.", "The r²SCAN+U gap changes by +22 meV when squeezed and by −36 meV when stretched. Those make no single slope, as the bottom of the conduction bands moves to another k-point when stretched. The squeezed side alone gives a dE/d ln V of −1.11 eV and the stretched side −1.81, and neither counts as a result.", "The least direct gap changes by +21 meV when squeezed and by −15 meV when stretched, so its dE/d ln V is −0.91 eV and its dE/dP is 12.0 meV per GPa.", "The integral of the spin density's size, which is 0.14 μB per atom, changes by −2.55% when squeezed and by +3.38% when stretched, so d ln m/d ln V is 1.48.", "A slope of under 1 eV in the volume is within the method's error, so even its sign is unsure.", "The remaining notes are on the crystal's structure and ground state.", "In r²SCAN+U, the closest state found with a higher spin on all of its Co lies 35 meV per such Co above the ground state. The balance between spin states depends strongly on the U, so the real crystal may be in another.", "A state with higher spins lies so close that the kind of order isn't decided.", "Its competing phases had fewer starts in their searches, so one with Co may have a lower state too, which would raise the energy above the hull."]}, "run_times": {"this_property": ["r²SCAN+U relaxation in a fixed cell, 7 runs (40 atoms, 84 k-points, spin-polarised): from 95 s to 11 min (both of those: 4 steps) on 16 vCPUs (Intel Xeon), summing to 32 min.", "r²SCAN+U single point with band energies, 3 runs (40 atoms, 84 k-points, bands at 37 k-points, spin-polarised): 76 s to 2.0 min each on 16 vCPUs (Intel Xeon), summing to 4.8 min.", "Together these used 9.9 vCPU-hours."]}}